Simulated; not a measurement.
{"fragment": "Ir(CH2CHCH2)(CO)2", "formula": "IrC5H5O2", "face": "Ir(111)", "about": "Part of a network of reactions for the thermal atomic layer deposition of Ir on itself. The slab was cut from the crystal at rev-vdW-DF2's lattice (a = 3.859 Å), and is 11.1 Å thick, with its lowest 67% of atoms held. In rev-vdW-DF2's tests of this slab with Cl, CO and an adatom, a finer k-mesh than the energies' moved an energy of adsorption by up to 0.02 eV (1.0%), a wider cell (where the site was the same) by 0.05 eV (2.3%), and more held layers by 0.06 eV (2.9%), where the percentages are of those energies' mean size.", "method": "Plane-wave PAW DFT. rev-vdW-DF2 made the structures and vibrations, from starts that learned potentials proposed, and r²SCAN+rVV10, optB88-vdW and RPBE are single points on those structures. optB88-vdW is close kin to rev-vdW-DF2, so their agreement shows little, and RPBE has no dispersion, so it binds large fragments too weakly. A star marks what is adsorbed. Each fragment is alone in its cell on a clean face, where a film that grows is crowded and rough. Energies are electronic, with no zero-point energy unless they say so. The slab is Ir96, with its lowest 64 atoms held, in a cell of 1.03 nm² by 30 Å, with a dipole correction. Its k-mesh is 2×2 shifted for structures and 3×3 shifted for energies, which are extrapolated from a Gaussian smearing of 0.2 eV. Each energy had a search for lower electronic states. rev-vdW-DF2's also tested for a magnet, and the other methods have spin only where it found one. Free molecules and solids were relaxed in rev-vdW-DF2 too, in cells and meshes of their own, and each method has one cutoff for them and the slab. Atoms count as bonded within 1.22 times the sum of their covalent radii plus 0.1 Å, and hollows of different stacking aren't told apart. Wavenumbers are with the slab held still, so by the reduced mass the stretch of a bond to one of its atoms is too low, by up to about half where that atom is much the lighter.", "search": "The learned potential PET-MAD relaxed 112 starts, which were made by docking it at random sites. It then tried 96 changes to the lowest. Another learned potential relaxed 144 more starts. DFT relaxed 5 of the proposed structures.", "known_errors": ["Against 9 binding energies of H, O and small molecules on Ru, Rh and Ir, derived from measurements, the mean absolute error was 0.33 eV (29% of the mean size) in rev-vdW-DF2, 0.49 (43%) in r²SCAN+rVV10, 0.33 (29%) in optB88-vdW and 0.29 (25%) in RPBE. In rev-vdW-DF2, all of them were too strong. RPBE's error is mostly that of NH₃ and two alkanes, which it binds too weakly or not at all. In rev-vdW-DF2, 7 differences between them of over 0.2 eV (0.61 on average) were 25% off, and 100% had the right sign. So rev-vdW-DF2 missed our pass mark (0.2 eV and 25%, with differences under 50% off and 85% right in sign). Trends between faces are barely tested. No measured case had a halogen, a precursor or a large ligand, or was on Mo or a compound.", "In all 26 whole reactions that were checked against tabulated enthalpies (of metal halides, carbonyls and RuO₄), all four methods put the way from the gaseous precursor to the film too far uphill, by a mean 1.6 to 1.9 eV a molecule (47% to 57% of the mean size). Their spread doesn't show this error, and how it's shared among the steps is unknown.", "A random 75 early fragments were searched again, about three times as hard and from another seed. In rev-vdW-DF2 that found a state over 0.1 eV lower (3% of a mean formation energy) in 6 of them, by at most 0.8 eV. The larger ones among them had had about 50 to 65 starts on PET-MAD, where later ones have 112."], "first_starts_that_became_something_else_on_PET-MAD": {"Ir(CH2CHCH2)(CO)* + CO*": 12, "Ir(CH2CCH2)(CO)2* + H*": 4}, "formation_energy_eV": {"reaction": "Ir(solid) + 5 CH4(g) + 2 H2O(g) → Ir(CH2CHCH2)(CO)2* + 9.5 H2(g)", "rev-vdW-DF2": 4.48, "r²SCAN+rVV10": 4.87, "optB88-vdW": 4.29, "RPBE": 6.15, "range": "1.86 eV, 38% of their mean size (0.58 eV without RPBE)", "signs": "agree"}, "in_rev-vdW-DF2": {"bonded": "Ir to 3 Ir; C to 1 Ir (×2)", "bonds_to_the_slab_Å": {"Ir1–Ir(s)": [2.56, 2.76, 2.76], "C10–Ir(s)": [1.93], "C12–Ir(s)": [1.93]}, "own_bonds_Å": {"Ir1–C2": 2.17, "Ir1–C5": 2.13, "C2–C5": 1.42, "Ir1–C7": 2.17, "C5–C7": 1.43, "Ir1–C10": 2.14, "C10–O11": 1.18, "Ir1–C12": 2.14, "C12–O13": 1.18}, "bader_charge_e": -0.06, "bader_charges_e": {"Ir1": 0.41, "C2": -0.11, "C5": -0.06, "C7": -0.11, "C10": 0.82, "O11": -1.08, "C12": 0.82, "O13": -1.08}, "work_function_eV": {"clean": 5.75, "with_it": 4.97}, "d_band_centre_of_the_bonded_atoms_when_clean_eV": -2.13, "largest_move_of_a_slab_atom_Å": 0.25, "wavenumbers_cm-1": "52 58 62 77 89 112 124 157 209 220 355 356 384 391 417 447 461 476 494 537 769 774 893 942 949 974 1001 1188 1198 1374 1447 1463 1808 1824 3019 3021 3043 3107 3108", "poses_and_their_eV_above_it_on_the_structures_mesh": [["Ir to 3 Ir; C to 1 Ir (×2)", 0.0], ["Ir to 3 Ir; C to 1 Ir (×2)", 0.09], ["Ir to 3 Ir; C to 1 Ir (×3); H to 1 Ir", 0.4], ["Ir to 3 Ir; C to 1 Ir (×3)", 0.44], ["Ir to 3 Ir; C to 1 Ir (×4)", 0.55]], "structure_Å": "Ir1 0.00 0.00 2.25; C2 -1.50 0.54 3.72; H3 -0.92 0.98 4.55; H4 -2.35 1.12 3.38; C5 -1.49 -0.87 3.50; H6 -2.30 -1.34 2.94; C7 -0.27 -1.57 3.71; H8 -0.19 -2.60 3.37; H9 0.40 -1.30 4.54; C10 0.45 2.09 2.15; O11 0.67 2.76 3.10; C12 2.04 -0.64 2.14; O13 2.73 -0.79 3.09; Ir(s) -1.04 -0.58 -0.01; Ir(s) 1.79 -0.59 0.23; Ir(s) 0.37 1.86 0.24"}, "run_times": ["a search for a fragment's poses with the learned potential PET-MAD (109 atoms): 1,155 s on 16 vCPUs (AMD EPYC).", "relaxations with a learned potential, and not DFT (109 atoms): 20 s on one shared H100.", "rev-vdW-DF2 relaxation of a slab, 6 runs (96 to 109 atoms): 58 to 640 s each on 16 vCPUs (AMD EPYC, Intel Xeon).", "rev-vdW-DF2 single point on a slab, with a search for lower electronic states, 3 runs (96 to 109 atoms): 37 to 879 s each on 16 vCPUs (AMD EPYC).", "r²SCAN+rVV10 single point on a slab, with a search for lower electronic states, 2 runs (96 to 109 atoms): 276 to 537 s each on 16 vCPUs (AMD EPYC).", "optB88-vdW single point on a slab, with a search for lower electronic states, 2 runs (96 to 109 atoms): 70 to 106 s each on 16 vCPUs (AMD EPYC).", "RPBE single point on a slab, with a search for lower electronic states, 2 runs (96 to 109 atoms): 52 to 89 s each on 16 vCPUs (AMD EPYC).", "rev-vdW-DF2 force constants of an adsorbate by finite differences in the DFT code, 3 runs (109 atoms): 739 to 1,434 s each on 16 vCPUs (AMD EPYC)."]}